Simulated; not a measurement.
{"formula": "NiPd2", "space_group": "I4/mmm", "property": "magnetocrystalline anisotropy and orbital moments", "method": {"name": "r²SCAN with spin–orbit coupling, in the projected form, by second variation, summed by tetrahedra", "program": "dft", "known_error": "On 20 ferromagnetic metals in our tests, given their measured structures and orders, it had the measured easy direction for 16 and the anisotropy constant within a factor of two for 10, but another order can reverse its sign. r²SCAN has no unique form for spins that can tilt. On 60 random magnets with small cells, in the DFT code but with smearing, older PAW data and coarser k-meshes, the spin–orbit part in its multicollinear form, which we trust less, differed from the projected form's by a median of 21%, and had the other sign for 6. In the projected form, second variation came within 10% of self-consistent runs for 56 of the 58 of those that had both."}, "notes": ["The anisotropy is for 0 K, and includes the dipolar energy. We haven't tested the orbital moments against measurements.", "The remaining notes are on the crystal's structure and ground state.", "r²SCAN can give a metal moments that are too large, or that the real one lacks, and can choose the wrong order."], "values": {"anisotropy_constant_MJ_per_m3": -1.33, "anisotropy_energy_meV_per_magnetic_atom": -0.34, "easy_plane_at_right_angles_to": "c", "direction_is_clear_of_the_k_point_error": true, "field_that_turns_it_out_of_the_plane_T": 6.9, "spin_magnetisation_T": 0.48, "orbital_moments_μB": {"spins along c": {"Ni": 0.066, "Pd": 0.036}, "spins along a": {"Ni": 0.084, "Pd": 0.034}}}, "structure": {"cell": {"a": 2.742, "c": 10.868}, "sites": [["Ni", "2a", 0, 0, 0], ["Pd", "4e", 0, 0, 0.3438]], "relaxed_in": "r²SCAN", "starting_structure": "a calculated one from the Alexandria database"}, "ground_state": {"method": "r²SCAN", "program": "dft", "energy_above_hull_meV_per_atom": 4, "magnetic_order": "ferromagnetic"}, "notes_on_the_results": {"notes": ["Spin–orbit coupling is added to the collinear state by second variation. In r²SCAN the spin moments within atomic spheres are Ni 1.11, Pd 0.34 μB. The magnetic atoms are taken to be those of Ni.", "The spins lie in the plane at right angles to c. Along c they cost 0.339 meV per magnetic atom more, so K = −1.33 MJ/m³, to within about 0.13 from the k-points and how they are summed.", "In meV per magnetic atom, the energy along a less that along c is made of −0.266 from spin–orbit coupling in second variation with smearing, −0.067 from removing the smearing and −0.005 from the dipolar fields between the atoms (without a sample's shape). Half the change in each element's spin–orbit energy is Ni −0.106, Pd −0.167. That splits what two elements cause together equally between them, and would add up to the first part if second order were exact.", "Orbital moments are means over a site's atoms, projected on orthogonalised (Löwdin) atomic orbitals, in second variation, and positive where parallel to the atom's spin.", "As a magnet it has no easy axis, and so no magnetic hardness.", "The dipolar part is summed over the spin density of the run without spin–orbit coupling. It leaves out each atom's field on itself, taking an atom to be all the points that lie nearest to it.", "In its projected form, r²SCAN sees the spin density only along the direction that is being tested, so a tilt of the spins away from that direction has no exchange field.", "By the DFT code's own check, the state without spin–orbit coupling may be unstable. No lower one was sought, and it could have another anisotropy.", "The finest k-mesh has 30,375 points. The directions' energies are summed on it by tetrahedra, which have no smearing but converge more slowly with the k-mesh. The density, the spin and orbital moments and the elements' shares have a Gaussian smearing of 0.1 eV. The PAW data and the cutoff, of 528 eV, are the defaults of the DFT code."]}, "run_times": {"this_property": ["r²SCAN single point (3 atoms, 1,125 k-points, spin-polarised): 8 s on 4 vCPUs (Intel Xeon).", "NumPy and SciPy, dipolar sum over the spin density: 1 s on 4 vCPUs (Intel Xeon).", "r²SCAN single point with force-theorem magnetic anisotropy, continued from the converged state, 2 runs (3 atoms, 1,125 k-points, spin-polarised): 60 s (9,000-point k-mesh for the non-self-consistent bands) and 2.0 min (30,375-point k-mesh for the non-self-consistent bands) on 4 vCPUs (Intel Xeon).", "Together these used 13 vCPU-minutes."]}}